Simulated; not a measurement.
{"formula": "Fe3Ni2N", "space_group": "P4_132", "property": "relaxed structure and formation energy", "method": {"name": "r²SCAN", "program": "dft", "known_error": "On magnetic metals in our tests, it missed measured formation enthalpies by 0.08 eV per atom and volumes by 2% on average. Its competing phases and elements may have used any of our builds. Put on one zero, their energies agreed within 0.13 meV per atom in nine of ten, but about one magnetic run in fifty ended in another state."}, "notes": ["A learned potential took the relaxation's first steps, and DFT finished it. No distortion of lower symmetry was looked for, except any that an order of spins or orbitals brings, so the crystal may be unstable against one.", "The hull is built from a list of measured and predicted phases of these elements, in the same method. Most of those were relaxed by a learned potential and then loosely by DFT, which in a few left the potential's cell as it was.", "In our tests the cohesive energies of 22 transition metals missed by 0.4 eV per atom on average, and a compound carries its elements' errors in proportion.", "The states at the Fermi level are averaged over about 0.1 eV.", "Our list of phases has no other structure of this formula, so none was compared.", "r²SCAN can give a metal moments that are too large, or that the real one lacks, and can choose the wrong order."], "values": {"formation_energy_eV_per_atom": -0.071, "energy_above_hull_meV_per_atom": 48, "cohesive_energy_eV_per_atom": 4.75, "band_gap_eV": 0.0, "states_at_fermi_level_per_eV_per_atom": 0.82, "unenhanced_sommerfeld_coefficient_mJ_per_K2_per_mol_of_atoms": 1.94, "density_g_per_cm3": 8.1, "volume_Å3_per_atom": 10.22, "magnetic_order": "ferromagnetic", "kind_of_order_is_decided_in_this_method": true, "net_moment_μB_per_formula_unit": 9.45, "dimensions_of_bonding": 3, "is_polar": false, "nearest_neighbours_Å": {"Fe–N": 1.96, "Ni–Ni": 2.33}, "neighbours": {"Fe": "2 N at 1.96 Å (157° apart), 6 Ni (2 at 2.57, 2 at 2.60 and 2 at 2.67 Å) and 6 Fe (2 at 2.59 and 4 at 2.64 Å)", "Ni": "3 Ni at 2.33 Å and 9 Fe (3 at 2.57, 3 at 2.60 and 3 at 2.67 Å)", "N": "6 Fe at 1.96 Å"}, "lowest_mixture_of_other_formulas": [{"formula": "FeNi", "space_group": "P4/mmm", "share_of_atoms": 0.667, "formation_energy_eV_per_atom": -0.105, "structure_is_from": "the Materials Project"}, {"formula": "FeN", "space_group": "F-43m", "share_of_atoms": 0.333, "formation_energy_eV_per_atom": -0.15, "structure_is_from": "the Materials Project"}], "energy_above_that_mixture_meV_per_atom": 48}, "structure": {"cell": {"a": 6.259}, "sites": [["Fe", "12d", 0.125, 0.2059, 0.4559], ["Ni", "8c", 0.0677, 0.0677, 0.0677], ["N", "4a", 0.375, 0.375, 0.375]], "relaxed_in": "r²SCAN", "before_relaxation": {"source": "a calculated one from the Alexandria database", "space_group": "P4_132", "cell": {"a": 6.232}, "sites": [["Fe", "12d", 0.125, 0.2029, 0.4529], ["Ni", "8c", 0.0654, 0.0654, 0.0654], ["N", "4a", 0.375, 0.375, 0.375]]}}, "notes_on_the_results": {"notes": ["The formation energy is relative to ferromagnetic bcc Fe, ferromagnetic fcc Ni and N₂ molecules.", "The relaxed crystal is itself among the listed phases, one from Alexandria."]}, "run_times": {"relaxation_and_ground_state": ["The learned potential PET-OMat, first guess at the structure, which DFT may not use (24 atoms): 11 s on 4 vCPUs (Intel Xeon).", "r²SCAN single point, 4 runs (24 atoms): from 21 s (128 k-points, light settings) to 50 s (128 k-points, spin-polarised, light settings) on 4 vCPUs (Intel Xeon), summing to 2.5 min.", "r²SCAN single point, 12 runs (spin-polarised): from 22 s (24 atoms, 128 k-points, light settings) to 4.5 min (48 atoms, 6×6×6 k-mesh) on 16 vCPUs, summing to 14 min.", "r²SCAN relaxation, 4 runs (spin-polarised): from 22 s (24 atoms, 256 k-points, 6 steps) to 9.3 min (48 atoms, 72 k-points, 7 steps) on 16 vCPUs, summing to 16 min.", "r²SCAN single point with band energies (24 atoms, 500 k-points, bands at 44 k-points, spin-polarised): 57 s on 16 vCPUs (Intel Xeon).", "Together these used 8.4 vCPU-hours."]}}